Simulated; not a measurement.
{"formula": "Y2Fe3CoSi4", "space_group": "P-4m2", "property": "electric field gradients and quadrupole couplings", "method": {"name": "r²SCAN", "program": "dft", "known_error": "In our tests on 74 crystals, none a known magnet or with a U, 83 quadrupole couplings lay typically 10% from the measured ones, but small ones can be far off, and in four salts with nearly degenerate d orbitals Fe's Mössbauer splittings were mostly 1.6 to 3 times too large."}, "notes": ["The gradients are for atoms at rest. Vzz is the tensor's principal value of largest size. A coupling is the size of eQVzz/h, for the isotope's tabulated quadrupole moment Q (Stone, IAEA, INDC(NDS)-0833, 2021). A site's number counts its element's sites in the structure's order.", "The gradients are those of the magnetic state, whose order, uneven filling of the orbitals or slight distortion can give a site a gradient or an asymmetry that the structure's symmetry forbids. Where it makes a site's atoms differ, the largest is given. An NQR line leaves out the hyperfine field of that order, which would split it.", "The remaining notes are on the crystal's structure and ground state.", "r²SCAN puts the magnetic metals Cr, Fe and Co too low in energy beside many of their compounds, so one that has been made can seem unstable, most of all where that element is among its competing phases.", "r²SCAN can give a metal moments that are too large, or that the real one lacks, and can choose the wrong order."], "caution": "The crystal's structure or ground state is in some doubt; see the notes after the results.", "values": {"sites": {"Y": {"Vzz_1e21_V_per_m2": -2.87, "asymmetry": 0.21}, "Fe1": {"Vzz_1e21_V_per_m2": -0.97, "asymmetry": 0.0}, "Fe2": {"Vzz_1e21_V_per_m2": -0.87, "asymmetry": 0.0}, "Fe3": {"Vzz_1e21_V_per_m2": -0.29, "asymmetry": 0.0}, "Co": {"Vzz_1e21_V_per_m2": -1.22, "asymmetry": 0.0, "Vzz_axis": "along c", "isotope": "59Co", "quadrupole_coupling_size_MHz": 12.4, "highest_NQR_line_MHz": 2.67}, "Si1": {"Vzz_1e21_V_per_m2": 2.79, "asymmetry": 0.34}, "Si2": {"Vzz_1e21_V_per_m2": 1.83, "asymmetry": 0.21}}}, "structure": {"cell": {"a": 3.9, "c": 9.944}, "sites": [["Y", "2g", 0, 0.5, 0.262], ["Fe", "1a", 0, 0, 0], ["Fe", "1b", 0.5, 0.5, 0], ["Fe", "1c", 0.5, 0.5, 0.5], ["Co", "1d", 0, 0, 0.5], ["Si", "2g", 0, 0.5, 0.6133], ["Si", "2g", 0, 0.5, 0.8621]], "relaxed_in": "r²SCAN", "starting_structure": "a guess, made by putting other elements into another crystal's structure, and relaxing or resizing it with learned potentials"}, "ground_state": {"method": "r²SCAN", "program": "dft", "energy_above_hull_meV_per_atom": 23, "magnetic_order": "ferrimagnetic", "kind_of_order_is_decided_in_this_method": false}, "notes_on_the_results": {"notes": ["By Löwdin's projections, Co's d orbitals hold 8.01 electrons, and dxy + dx²−y² − (dxz + dyz)/2 − dz² is −0.15, with z along the axis of Vzz. These counts move charge from anions to cations, so they compare only between sites with like neighbours, and to about 0.03 electron. A positive imbalance makes Vzz more positive, but uneven p orbitals, which aren't counted, often outweigh it.", "At Y, Fe1, Fe2, Fe3, Si1 and Si2, a coarser mesh of k-points may change the gradient by up to a quarter, or by 0.04 × 10²¹ V/m² where it is small.", "The remaining notes are on the crystal's structure and ground state.", "The magnetic order is undecided, since the lowest states are too close to rank with confidence."]}, "run_times": {"this_property": ["r²SCAN single point with electric field gradients, 2 runs (10 atoms, spin-polarised): 80 s (1,280 k-points) and 2.4 min (2,700 k-points) on 16 vCPUs (AMD EPYC).", "r²SCAN single point (10 atoms, 588 k-points, spin-polarised): 2.2 min on 4 vCPUs (AMD EPYC).", "Together these used 69 vCPU-minutes."]}}